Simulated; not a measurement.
{"formula": "NaTlNiCl6", "space_group": "P-31c", "property": "effective masses", "method": {"name": "r²SCAN+U+rVV10 without spin–orbit coupling or phonons, as the bare bands' conductivity masses, averaged over each edge's carriers at 300 K", "program": "The DFT code and BoltzTraP2 26.3.1"}, "notes": ["A carrier's mass is the harmonic mean over directions.", "The distance to the next band is the least at one k-point, among the states within 0.1 eV of the edge.", "A density-of-states mass is that of one band with both spins which would hold as many carriers.", "Spin–orbit coupling splits a degenerate valence top, and can make the holes' density-of-states mass lighter.", "The moments are held in their order, which a real crystal may have lost at 300 K. Another order, even of nearly the same energy, can halve or double a heavy mass.", "These masses can depend strongly on the U, and with the same U two codes differed by a quarter in one of our tests. Real carriers in such a crystal may hop as small polarons, which are left out.", "The remaining notes are on the crystal's structure and ground state.", "In our tests on five chlorides and bromides, the gap in r²SCAN with a U was up to 1.5 eV too narrow.", "r²SCAN+U+rVV10 can choose the wrong magnetic order, or give one to a crystal that really has none."], "caution": "Some of these results are doubtful; see the notes after them.", "values": {"electron_mass_mₑ": 1.4, "electron_masses_by_direction_mₑ": {"in the ab plane": 1.2, "along c": 2.1}, "electron_density_of_states_mass_mₑ": 0.84, "effective_density_of_conduction_states_at_300_K_per_cm3": 1.9e+19, "conduction_bottom_at": "Γ", "distance_to_the_next_conduction_band_of_its_spin_eV": 0.03, "distance_to_the_conduction_bottom_of_the_other_spin_eV": 0.04, "hole_mass_mₑ": 7.2, "hole_masses_by_direction_mₑ": {"in the ab plane": 5.1, "along c": 40}, "hole_density_of_states_mass_mₑ": 11, "effective_density_of_valence_states_at_300_K_per_cm3": 9.7e+20, "valence_top_at": "Γ", "distance_to_the_next_valence_band_of_its_spin_eV": 0.0, "distance_to_the_valence_top_of_the_other_spin_eV": 0.11}, "structure": {"cell": {"a": 6.414, "c": 12.013}, "sites": [["Na", "2b", 0, 0, 0], ["Tl", "2c", "1/3", "2/3", 0.25], ["Ni", "2d", "2/3", "1/3", 0.25], ["Cl", "12i", 0.0226, 0.3677, 0.6324]], "relaxed_in": "r²SCAN+U+rVV10 (U = 2.4 eV on Ni)", "starting_structure": "a calculated one from the Alexandria database"}, "ground_state": {"method": "r²SCAN+U+rVV10", "program": "dft", "energy_above_hull_meV_per_atom": 2, "magnetic_order": "ferromagnetic", "kind_of_order_is_decided_in_this_method": false}, "notes_on_the_results": {"notes": ["Two bands of one spin meet at the valence top, to within 5 meV.", "The remaining notes are on the crystal's structure and ground state.", "The magnetic order is undecided, since the lowest states are too close to rank with confidence."], "on_the_method": {"known_error": "We have no test on magnets or on bands as narrow as its holes', whose masses depend strongly on the functional and the U, and whose real carriers often hop as small polarons."}}, "run_times": {"this_property": ["r²SCAN+U+rVV10 single point with band energies, 6 runs (18 atoms, 108 k-points, spin-polarised): from 8 s (bands at 1 k-point) to 1.8 min (bands at 320 k-points) on 16 vCPUs (Intel Xeon), summing to 4.2 min.", "BoltzTraP2, band interpolation and Boltzmann transport (18 atoms, 24 bands, 219 irreducible k-points): 6 s on 4 vCPUs (Intel Xeon).", "Together these used 67 vCPU-minutes."]}}